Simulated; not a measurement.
{"formula": "YSnOS2", "space_group": "P4/nmm", "property": "relaxed structure and formation energy", "method": {"name": "r²SCAN+rVV10", "program": "dft", "known_error": "On layered crystals in our tests, it missed measured formation enthalpies by 0.08 eV per atom and volumes by 1.9% on average. Its competing phases and elements may have used any of our builds. Put on one zero, their energies agreed within 0.13 meV per atom in nine of ten, but about one magnetic run in fifty ended in another state."}, "notes": ["A learned potential took the relaxation's first steps, and DFT finished it. No distortion of lower symmetry was looked for, except any that an order of spins or orbitals brings, so the crystal may be unstable against one.", "The values with spin–orbit coupling rest on a further run, with no atom moved. All the others leave it out.", "The hull is built from a list of measured and predicted phases of these elements, in the same method. Most of those were relaxed by a learned potential and then loosely by DFT, which in a few left the potential's cell as it was.", "In our tests the cohesive energies of 22 transition metals missed by 0.4 eV per atom on average, and a compound carries its elements' errors in proportion.", "The states at the Fermi level are averaged over about 0.1 eV.", "A label such as S1 counts that element's sites, in the structure's order.", "Our list of phases has no other structure of this formula, so none was compared."], "structure": {"origin_choice": 2, "cell": {"a": 3.775, "c": 14.015}, "sites": [["Y", "2c", 0.25, 0.25, 0.0827], ["Sn", "2c", 0.25, 0.25, 0.6406], ["O", "2a", 0.75, 0.25, 0], ["S", "2c", 0.25, 0.25, 0.3972], ["S", "2c", 0.25, 0.25, 0.8126]], "relaxed_in": "r²SCAN+rVV10", "before_relaxation": {"source": "a calculated one from the Alexandria database", "space_group": "P4/nmm", "origin_choice": 2, "cell": {"a": 3.814, "c": 14.399}, "sites": [["Y", "2c", 0.25, 0.25, 0.0814], ["Sn", "2c", 0.25, 0.25, 0.646], ["O", "2a", 0.75, 0.25, 0], ["S", "2c", 0.25, 0.25, 0.3939], ["S", "2c", 0.25, 0.25, 0.8152]]}}, "values": {"formation_energy_eV_per_atom": -1.972, "energy_above_hull_meV_per_atom": 73, "cohesive_energy_eV_per_atom": 5.33, "band_gap_eV": 0.0, "states_at_fermi_level_per_eV_per_atom": 0.13, "unenhanced_sommerfeld_coefficient_mJ_per_K2_per_mol_of_atoms": 0.31, "density_g_per_cm3": 4.78, "volume_Å3_per_atom": 19.97, "magnetic_order": "none", "formation_energy_with_spin_orbit_eV_per_atom": -1.969, "band_gap_with_spin_orbit_eV": 0.0, "states_at_fermi_level_with_spin_orbit_per_eV_per_atom": 0.13, "dimensions_of_bonding": 2, "is_polar": false, "nearest_neighbours_Å": {"Y–O": 2.21, "Sn–S": 2.41}, "neighbours": {"Y": "4 O at 2.21 Å and 4 S at 3.05 Å [1 more S at 3.78 Å]", "Sn": "5 S (1 at 2.41 and 4 at 2.72 Å) [SnS₅ square pyramid]", "O": "4 Y at 2.21 Å", "S1": "4 Sn at 2.72 Å", "S2": "1 Sn at 2.41 Å and 4 Y at 3.05 Å"}, "shortest_distances_of_other_pairs_Å": {"Y–Y": 3.54, "Sn–Sn": 3.77}, "lowest_mixture_of_other_formulas": [{"formula": "Sn2S3", "space_group": "Pnma", "share_of_atoms": 0.5, "formation_energy_eV_per_atom": -0.523, "structure_is_from": "the Materials Project"}, {"formula": "Y2O2S", "space_group": "P-3m1", "share_of_atoms": 0.5, "formation_energy_eV_per_atom": -3.568, "structure_is_from": "the Materials Project"}], "energy_above_that_mixture_meV_per_atom": 73}, "notes_on_the_results": {"notes": ["Through its 4 O and 4 S, Y shares faces with 4 Y, edges with 4 Y, and corners with 4 Y and 4 Sn. Through its 5 S, Sn shares edges with 4 Sn, and corners with 4 Y and 4 Sn (Sn–S–Sn 158°).", "The strongest bonds, judged by their lengths, form layers, and the shortest contact between those is Sn–S at 3.41 Å.", "The formation energy is relative to hcp Y (ferromagnetic in r²SCAN+rVV10, unlike the real metal; the moments lower that metal by about 40 meV per Y atom), grey Sn, O₂ molecules and orthorhombic S₈.", "No lower state came from starting with parallel spins."]}, "run_times": {"relaxation_and_ground_state": ["The learned potential PET-MAD, first guess at the structure, which DFT may not use (10 atoms): 12 s on 4 vCPUs (AMD EPYC).", "r²SCAN+rVV10 single point, 4 runs (10 atoms): from 9 s (243 k-points, light settings) to 14 s (243 k-points, spin-polarised, light settings) on 4 vCPUs (AMD EPYC), summing to 49 s.", "r²SCAN+rVV10 relaxation, 2 runs (10 atoms): 12 s (196 k-points, 8 steps) and 15 s (486 k-points, 6 steps) on 16 vCPUs.", "r²SCAN+rVV10 single point with band energies (10 atoms, 256 k-points, bands at 130 k-points): 6 s on 16 vCPUs (AMD EPYC).", "r²SCAN+rVV10 single point with density of states (10 atoms, 98 k-points, 784-point k-mesh for the density of states): 9 s on 16 vCPUs (AMD EPYC).", "r²SCAN+rVV10+SOC single point with density of states (10 atoms, 98 k-points, 784-point k-mesh for the density of states): 22 s on 16 vCPUs (Intel Xeon).", "Together these used 21 vCPU-minutes."]}}